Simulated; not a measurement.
{"formula": "K3GdSi2O7", "space_group": "P6_3/mcm", "property": "Bader charges", "method": {"name": "r²SCAN, with Bader's analysis of the density", "program": "our DFT code", "known_error": "In our tests on over 100 crystals, our DFT code's and VASP's mean charges of an element differed by 0.01 e in the median, and by about 0.3 e at most, in perchlorates, where our DFT code's match a calculation with all the electrons."}, "notes": ["Sites are numbered by element in the order of the structure's list, and are given only where an element's atoms differ by 0.05 e or more.", "A Bader charge is not an oxidation state: in a salt it's usually smaller, and in an alloy it also counts how the atoms share the space.", "Our own script averages the atoms' charges, and gives any maximum of the density on a bond between two like atoms of a non-metal or metalloid to those atoms.", "The remaining notes are on the crystal's structure and ground state.", "The gap in r²SCAN is typically 20 to 30% too narrow, by our tests.", "r²SCAN can choose the wrong magnetic order, or give one to a crystal that really has none."], "caution": "The crystal's structure or ground state is in some doubt; see the notes after the results.", "values": {"mean_charges_e": {"K": 0.86, "Gd": 2.22, "Si": 3.31, "O": -1.63}, "charges_of_unlike_sites_e": {"O1": -1.71, "O2": -1.61, "O3": -1.61}, "mean_basin_volumes_Å3": {"K": 19.8, "Gd": 14.8, "Si": 2.8, "O": 17.4}}, "structure": {"cell": {"a": 9.94, "c": 14.452}, "sites": [["K", "2b", 0, 0, 0], ["K", "4c", "1/3", "2/3", 0.25], ["K", "12k", 0.3314, 0, 0.0896], ["Gd", "2a", 0, 0, 0.25], ["Gd", "4d", "1/3", "2/3", 0], ["Si", "12k", 0.3411, 0, 0.6433], ["O", "6g", 0.595, 0, 0.25], ["O", "12k", 0.178, 0, 0.6463], ["O", "24l", 0.1543, 0.4761, 0.593]], "relaxed_in": "r²SCAN", "starting_structure": "a measured one from the Crystallography Open Database"}, "ground_state": {"method": "r²SCAN", "program": "our DFT code", "energy_above_hull_meV_per_atom": 0, "magnetic_order": "ferromagnetic", "kind_of_order_is_decided_in_this_method": false}, "notes_on_the_results": {"notes": ["The basins leave out 2% of the cell, where the density is under 0.001 electrons per bohr³.", "The remaining notes are on the crystal's structure and ground state.", "The magnetic order is undecided, since the lowest states are too close to rank with confidence."]}, "run_times": {"this_property": ["Our DFT code, r²SCAN single point with Bader charges (78 atoms, 48 k-points, spin-polarised): 3.8 min on 16 vCPUs (Intel Xeon)."]}}